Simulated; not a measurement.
{"formula": "BeZnGe2As4", "space_group": "I-4", "property": "pair of antisites", "of": {"defect": "Be and Zn on each other's sites", "charge": 0}, "method": {"name": "r²SCAN supercell, relaxed in a fixed cell", "program": "dft", "known_error": "It wasn't checked against measurement; in our tests larger cells changed it by up to 0.52 eV, and may change it by more where the two atoms aren't neighbours or leave their sites."}, "notes": ["Two nearby atoms of unlike elements, from among As, Be, Ge and Zn, were exchanged in a supercell of 64 atoms that repeats every 11.1 Å, and all atoms were relaxed in the fixed cell.", "Only the neutral defect was calculated, though in a crystal with a gap a charged one may cost less.", "An element's sites are numbered in the order in which the structure lists them."], "structure": {"cell": {"a": 5.53, "c": 11.049}, "sites": [["Be", "2a", 0, 0, 0], ["Zn", "2c", 0, 0.5, 0.25], ["Ge", "2b", 0, 0, 0.5], ["Ge", "2d", 0, 0.5, 0.75], ["As", "8g", 0.2363, 0.2369, 0.12]], "relaxed_in": "r²SCAN", "starting_structure": "a calculated one from the Open Quantum Materials Database"}, "values": {"energy_to_exchange_two_nearby_atoms_eV": 0.01}, "ground_state": {"method": "r²SCAN", "program": "dft", "energy_above_hull_meV_per_atom": 9, "magnetic_order": "none"}, "notes_on_the_results": {"notes": ["The cheapest pair is Be–Zn (3.91 Å), whose exchange takes 0.01 eV.", "The mean distance to the atoms that were nearest to each site goes from 2.28 to 2.42 Å with Zn on Be's site (4 As) and from 2.43 to 2.28 Å with Be on Zn's site (4 As).", "The crystal's gap in r²SCAN is 0.91 eV, and the swap leaves no level deep in it, and no free electrons or holes.", "A learned potential (PET-OMat) gave DFT its first guesses, and found no other low minimum by pushing the atoms around this pair, leaving aside any in which it goes back. Also relaxed: Ge1–Zn (3.91 Å), 0.71 eV higher; Be–Ge1 (3.91 Å), 0.72 eV higher; Be–Ge2 (3.91 Å), 0.78 eV higher; Ge2–Zn (3.91 Å), 0.90 eV higher. Further pairs were relaxed only with that potential, which puts As–Ge2 (2.43 Å), As–Ge1 (2.45 Å), As–Be (2.28 Å) and As–Zn (2.43 Å) higher, though it can misrank them.", "The remaining notes are on the crystal's structure and ground state.", "At its size, the gap in r²SCAN is typically 20 to 40% too narrow, by our tests, and can be under half the real one."]}, "run_times": {"this_property": ["The learned potential PET-OMat, relaxations of a supercell with an antisite pair (64 atoms, 9 defect positions): 36 s on 16 vCPUs (AMD EPYC).", "r²SCAN relaxation in a fixed cell, 6 runs (64 atoms, 9 k-points): from 51 s to 93 s (both of those: 4 steps) on 16 vCPUs (Intel Xeon), summing to 6.8 min.", "r²SCAN single point, 11 runs (64 atoms): from 34 s to 1.8 min (both of those: 9 k-points, spin-polarised) on 16 vCPUs, summing to 14 min.", "r²SCAN single point, 2 runs (8 atoms): 9 s (72 k-points) and 11 s (128 k-points) on 4 vCPUs (Intel Xeon).", "Together these used 5.8 vCPU-hours.", "Its runs, timed or not, include those on the perfect crystal."]}}